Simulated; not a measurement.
{"formula": "Ba2CoPtO6", "space_group": "P-3m1", "property": "band gap and magnetic moments under pressure", "method": {"name": "r²SCAN+U (U = 2.3 eV on Co), from cells of slightly less and more volume with the shape and atoms relaxed, at 0 K", "program": "dft", "known_error": "In our tests of r²SCAN on nine mostly stiff crystals without moments, the gap's dE/d ln V was on average 1.0 eV from the measured one and its dE/dP 7 meV per GPa, though a soft crystal's error per GPa can be many times that, and those tests say nothing of a magnet's slopes."}, "notes": ["The slopes leave out spin–orbit coupling, which can change them.", "The remaining notes are on the crystal's structure and ground state.", "In our tests on oxides, the gap in r²SCAN with a U missed measured ones by 0.5 eV on average, and was about as often too wide as too narrow.", "r²SCAN+U can choose the wrong magnetic order, or give one to a crystal that really has none."], "caution": "Some of these results are doubtful; see the notes after them.", "structure": {"cell": {"a": 5.71, "c": 5.027}, "sites": [["Ba", "2d", "1/3", "2/3", 0.2246], ["Co", "1a", 0, 0, 0], ["Pt", "1b", 0, 0, 0.5], ["O", "6i", 0.1517, 0.8483, 0.7685]], "relaxed_in": "r²SCAN+U (U = 2.3 eV on Co)", "starting_structure": "a calculated one from the Alexandria database"}, "values": {"gap_slope_with_pressure_meV_per_GPa": null, "gap_slope_with_log_volume_eV": null, "least_direct_gap_slope_with_log_volume_eV": null, "log_moment_slope_with_log_volume": null, "hydrostatic_bulk_modulus_GPa": null}, "ground_state": {"method": "r²SCAN+U", "program": "dft", "energy_above_hull_meV_per_atom": 20, "band_gap_eV": 1.21, "band_gap_with_spin_orbit_eV": 1.12, "magnetic_order": "antiferromagnetic"}, "notes_on_the_results": {"notes": ["Under pressure the cell has a strain that costs next to nothing, so no slope is given.", "Its elastic constants didn't settle whether the structure is mechanically stable, and these results are for it with its symmetry kept."]}, "run_times": {"this_property": ["r²SCAN+U relaxation in a fixed cell, 5 runs (20 atoms, 144 k-points, spin-polarised): from 41 s (3 steps) to 64 s (4 steps) on 16 vCPUs, summing to 4.3 min."]}}